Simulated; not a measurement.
{"formula": "Y2Mg17", "space_group": "R-3m", "property": "Bader charges", "method": {"name": "r²SCAN, with Bader's analysis of the density", "program": "our DFT code", "known_error": "In our tests on over 100 crystals, our DFT code's and VASP's mean charges of an element differed by 0.01 e in the median, and by about 0.3 e at most, in perchlorates, where our DFT code's match a calculation with all the electrons."}, "notes": ["Sites are numbered by element in the order of the structure's list, and are given only where an element's atoms differ by 0.05 e or more.", "A Bader charge is not an oxidation state: in a salt it's usually smaller, and in an alloy it also counts how the atoms share the space.", "Our own script averages the atoms' charges, and gives any maximum of the density on a bond between two like atoms of a non-metal or metalloid to those atoms.", "Electrons between the atoms, as in an electride, count as an atom's unless the density has a maximum there."], "structure": {"cell": {"a": 10.183, "c": 15.167}, "sites": [["Y", "6c", 0, 0, 0.3295], ["Mg", "6c", 0, 0, 0.0992], ["Mg", "9d", 0.5, 0, 0.5], ["Mg", "18f", 0.3044, 0, 0], ["Mg", "18h", 0.1628, 0.8372, 0.4855]], "relaxed_in": "r²SCAN", "starting_structure": "a calculated one from the Alexandria database"}, "values": {"mean_charges_e": {"Y": 1.33, "Mg": 0.66}, "charges_of_unlike_sites_e": {"Mg1": 0.29, "Mg2": 0.52, "Mg3": 0.7, "Mg4": 0.81}, "mean_basin_volumes_Å3": {"Y": 24.0, "Mg": 15.9}, "electrons_outside_the_atoms_per_formula_unit": 13.86}, "ground_state": {"method": "r²SCAN", "program": "our DFT code", "energy_above_hull_meV_per_atom": 14, "magnetic_order": "none"}, "notes_on_the_results": {"notes": ["The density has maxima away from the nuclei, whose 13.86 electrons per formula unit belong to no atom.", "The basins leave out 30% of the cell, where the density is under 0.001 electrons per bohr³ or belongs to no atom."]}, "run_times": {"this_property": ["Our DFT code, r²SCAN single point with Bader charges (19 atoms, 200 k-points): 39 s on 16 vCPUs (AMD EPYC)."]}}